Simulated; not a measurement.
{"formula": "Cr6CN3", "space_group": "P1", "property": "relaxed structure and formation energy", "method": {"name": "r²SCAN", "program": "dft", "known_error": "On magnetic metals in our tests, it missed measured formation enthalpies by 0.08 eV per atom and volumes by 2% on average. Its competing phases and elements may have used any of our builds. Put on one zero, their energies agreed within 0.13 meV per atom in nine of ten, but about one magnetic run in fifty ended in another state."}, "notes": ["A learned potential took the relaxation's first steps, and DFT finished it. No distortion of lower symmetry was looked for, except any that an order of spins or orbitals brings, so the crystal may be unstable against one.", "The hull is built from a list of measured and predicted phases of these elements, in the same method. Most of those were relaxed by a learned potential and then loosely by DFT, which in a few left the potential's cell as it was.", "In our tests the cohesive energies of 22 transition metals missed by 0.4 eV per atom on average, and a compound carries its elements' errors in proportion.", "The states at the Fermi level are averaged over about 0.1 eV.", "A label such as Cr1 counts that element's sites, in the structure's order.", "A non-collinear magnetic order, of which none was calculated, may be lower.", "r²SCAN can give a metal moments that are too large, or that the real one lacks, and can choose the wrong order.", "r²SCAN puts the magnetic metals Cr, Fe and Co too low in energy beside many of their compounds, so this crystal's energy above the hull may be too high."], "structure": {"cell": {"a": 2.815, "b": 4.918, "c": 7.397, "alpha": 83.66, "beta": 89.58, "gamma": 73.86}, "sites": [["Cr", "1a", 0, 0, 0], ["Cr", "1a", 0.0015, 0.0018, 0.3169], ["Cr", "1a", 0.2751, 0.4581, 0.1295], ["Cr", "1a", 0.4813, 0.0769, 0.6529], ["Cr", "1a", 0.7291, 0.5435, 0.7756], ["Cr", "1a", 0.7542, 0.5366, 0.4502], ["C", "1a", 0.6155, 0.7579, 0.1824], ["N", "1a", 0.1128, 0.7743, 0.5942], ["N", "1a", 0.3603, 0.2793, 0.8913], ["N", "1a", 0.3679, 0.2677, 0.3917]], "relaxed_in": "r²SCAN", "before_relaxation": {"source": "a calculated one, made by putting other elements into a structure from the Materials Project or the Crystallography Open Database and relaxing it with the learned potential PET-OMat", "space_group": "Amm2", "cell": {"a": 7.021, "b": 2.719, "c": 9.221}, "sites": [["Cr", "2a", 0, 0, 0], ["Cr", "2b", 0.5, 0, 0.197], ["Cr", "4c", 0.174, 0, 0.7409], ["Cr", "4c", 0.3196, 0, 0.4449], ["C", "2a", 0, 0, 0.3457], ["N", "2b", 0.5, 0, 0.8525], ["N", "4c", 0.2528, 0, 0.0934]]}}, "values": {"formation_energy_eV_per_atom": -0.347, "energy_above_hull_meV_per_atom": 172, "cohesive_energy_eV_per_atom": 4.64, "band_gap_eV": 0.0, "states_at_fermi_level_per_eV_per_atom": 0.24, "unenhanced_sommerfeld_coefficient_mJ_per_K2_per_mol_of_atoms": 0.56, "density_g_per_cm3": 6.22, "volume_Å3_per_atom": 9.77, "magnetic_order": "antiferromagnetic", "kind_of_order_is_decided_in_this_method": true, "net_moment_μB_per_formula_unit": 0.0, "dimensions_of_bonding": 3, "is_polar": true, "nearest_neighbours_Å": {"Cr–N": 1.94, "Cr–C": 2.04}, "neighbours": {"Cr1": "2 N at 2.02 and 2.04 Å, 2 C at 2.18 Å and 9 Cr (1 at 2.35 and 8 at 2.63 to 2.93 Å)", "Cr2": "3 N (1 at 2.00, 1 at 2.01 and 1 at 2.21 Å), 2 C at 2.12 and 2.15 Å and 11 Cr (1 at 2.35 and 10 at 2.66 to 3.05 Å)", "Cr3": "2 N at 2.04 Å, 2 C at 2.04 and 2.09 Å and 12 Cr at 2.63 to 3.05 Å", "Cr4": "4 N at 2.04 to 2.12 Å and 11 Cr at 2.58 to 2.94 Å", "Cr5": "4 N at 2.00 to 2.17 Å and 9 Cr at 2.41 to 2.97 Å", "Cr6": "4 N at 1.94 to 2.20 Å, 1 C at 2.13 Å and 10 Cr at 2.41 to 2.88 Å", "C": "7 Cr at 2.04 to 2.18 Å", "N1": "7 Cr at 2.06 to 2.21 Å", "N2": "6 Cr at 2.00 to 2.10 Å", "N3": "6 Cr at 1.94 to 2.04 Å"}, "lowest_mixture_of_other_formulas": [{"formula": "CrN", "space_group": "Fm-3m", "share_of_atoms": 0.6, "formation_energy_eV_per_atom": -0.862, "structure_is_from": "the Materials Project"}, {"formula": "Cr3C2", "space_group": "Pnma", "share_of_atoms": 0.25, "formation_energy_eV_per_atom": -0.004, "structure_is_from": "the Materials Project"}, {"formula": "Cr", "share_of_atoms": 0.15}], "energy_above_that_mixture_meV_per_atom": 172}, "notes_on_the_results": {"notes": ["The crystal's relaxation began in space group Amm2 with 10 atoms in the primitive cell, and didn't keep that symmetry.", "Through its 0 to 2 C and 2 to 4 N, each Cr shares edges with 4 to 9 Cr, and corners with 10 to 14 Cr (Cr–N/C–Cr 85 to 178°).", "The formation energy is relative to antiferromagnetic bcc Cr, graphite and N₂ molecules.", "Another structure of this formula, one from Alexandria in space group R3, lies 17 meV per atom above the crystal.", "It has no gap, as the valence and conduction bands overlap, by at least 0.23 eV."]}, "run_times": {"relaxation_and_ground_state": ["r²SCAN single point, 3 runs (10 atoms, spin-polarised): from 96 s (432 k-points, light settings) to 2.6 min (120 k-points) on 4 vCPUs (AMD EPYC), summing to 6.0 min.", "r²SCAN single point (10 atoms, 480 k-points, spin-polarised, light settings): 2.8 min on 16 vCPUs (AMD EPYC).", "r²SCAN relaxation, 12 runs (spin-polarised): from 14 s (10 atoms, 432 k-points, 2 steps) to 1.8 min (20 atoms, 240 k-points, 13 steps) on 16 vCPUs (AMD EPYC), summing to 11 min.", "r²SCAN single point, 23 runs (10 atoms, light settings): from 11 s (432 k-points) to 46 s (432 k-points, spin-polarised) on 4 vCPUs (AMD EPYC), summing to 8.8 min.", "r²SCAN single point, 43 runs (spin-polarised): from 11 s (20 atoms, 216 k-points, light settings) to 64 s (20 atoms, 480 k-points) on 16 vCPUs, summing to 16 min.", "r²SCAN single point with band energies, 2 runs (20 atoms, 576 k-points, spin-polarised): 68 s (bands at 37 k-points) and 2.8 min (bands at 622 k-points) on 16 vCPUs (AMD EPYC).", "Together these used 10 vCPU-hours."]}}